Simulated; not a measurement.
{"formula": "La2Pd4AuAl3", "space_group": "P-4m2", "property": "optical response and colour of a metal", "method": {"name": "r²SCAN", "program": "dft", "known_error": "In our tests on 21 metals, its reflectance near 633 nm missed the measured one by 4 percentage points in the median, but by 19 to 28 in copper, TiN and AuAl₂, and in an earlier test by 38 in VN."}, "notes": ["The spectrum is that of independent particles, without local fields or spin–orbit coupling. The free electrons' damping isn't calculated, but taken as 0.1 eV. The transitions between bands are smeared by 0.1 eV, and their lifetimes, which would smooth peaks and dips, are left out.", "A reflectance is a flat surface's at normal incidence, and the colour is that of its mirror reflection in daylight. They and ε are means over polarisations. The film is free-standing and has that mean ε, and the sunlight is AM1.5G. The sphere is far smaller than the wavelength, and a value for a range is a mean over photon energy.", "r²SCAN misplaces the f levels of La, so the transitions from or to them are unreliable.", "The lowest plasmon is taken as the first energy at which ε₁ rises through zero with an ε₂ under 2, or under 5 if that zero is sharp. The strongest peak of energy loss can lie far higher. Over 8 eV ε₁ often grazes zero, so the plasmon can be many eV wide, and another zero could have counted. Its energy hasn't been tested against measurement."], "structure": {"cell": {"a": 4.297, "c": 10.823}, "sites": [["La", "2g", 0, 0.5, 0.2544], ["Pd", "1a", 0, 0, 0], ["Pd", "1b", 0.5, 0.5, 0], ["Pd", "2g", 0, 0.5, 0.6536], ["Au", "1c", 0.5, 0.5, 0.5], ["Al", "1d", 0, 0, 0.5], ["Al", "2g", 0, 0.5, 0.8835]], "relaxed_in": "r²SCAN", "starting_structure": "a calculated one from the Alexandria database"}, "values": {"unscreened_plasma_energy_of_free_electrons_eV": 4.56, "least_unscreened_plasma_energy_over_polarisations_eV": 3.17, "polarisation_of_plasmon_and_onset": "across c", "lowest_plasmon_eV": 11.46, "interband_onset_eV": null, "reflectance_percent": {"450 nm": 50, "550 nm": 55, "633 nm": 60, "650 nm": 61}, "permittivity_at_633_nm": {"ε1": -6.8, "ε2": 11}, "interband_ε2": {"0.5 eV": 122, "0.75 eV": 53, "1 eV": 32, "1.25 eV": 22, "1.5 eV": 16, "2 eV": 11, "3 eV": 7.8, "5 eV": 6.2}, "plasmonic_quality_−ε1/ε2_at_633_nm": 0.62, "colour_CIELAB": {"L*": 79, "a*": 1, "b*": 6, "C*": 6}, "sunlight_absorbed_by_an_opaque_piece_percent": 34, "daylight_through_a_10_nm_film_percent": 36, "width_of_hyperbolic_range_eV": 0.0, "absorption_of_a_small_sphere_in_water_um2_per_um3": {"400 to 700 nm": 26, "700 to 1350 nm": 5.0}, "mean_interband_ε2_from_800_to_2500_nm": 41}, "ground_state": {"method": "r²SCAN", "program": "dft", "energy_above_hull_meV_per_atom": 84, "magnetic_order": "none"}, "notes_on_the_results": {"notes": ["The free electrons' plasma energy is 4.56 eV (5.1 across c and 3.2 along c). The plasmon is given for light polarised across c, where the crystal conducts best. With the transitions between bands, the lowest plasmon lies at 11.46 eV, where that polarisation's ε₁ rises through zero and ε₂, with the free electrons' part, is 1.5.", "For light polarised across c, the ε₂ of the transitions between bands is already over 1 at 0.3 eV, the lowest energy that is looked at, so no onset is given. A clear window, in which it stays under 1 just above the plasmon, is looked for only where the plasmon lies under 5 eV.", "At 633 nm, depending on the polarisation, it reflects 62% across c and 56% along c, a contrast of 6 points.", "The absorption of a small sphere of it in water has no strong, clear peak between 0.5 and 5 eV, but rises to 70 μm² per μm³ by 5 eV. The sphere's plasmon needs ε₁ near −3.5 and a small ε₂.", "From 4.26 eV to 5.01 eV, ε₁ is negative for one polarisation and positive for another, and that is the widest of several such stretches. But to count as hyperbolic it has to be larger in size than ε₂ in both, and no such range is 0.05 eV wide. Within that stretch it comes nearest at 4.70 eV, where ε is −0.74 + 6.1i across c and 0.93 + 7.5i along c."]}, "run_times": {"this_property": ["r²SCAN single point with independent-particle optics (10 atoms, 294 k-points, 147-point k-mesh for the optics, 168 bands, k·p interpolation between the k-points): 89 s on 4 vCPUs (AMD EPYC)."]}}